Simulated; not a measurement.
{"formula": "La2MgGaSe5", "space_group": "Cmc2_1", "property": "relaxed structure and formation energy", "method": {"name": "r²SCAN+rVV10", "program": "dft"}, "notes": ["A learned potential took the relaxation's first steps, and DFT finished it. No distortion of lower symmetry was looked for, except any that an order of spins or orbitals brings, so the crystal may be unstable against one.", "The hull is built from a list of measured and predicted phases of these elements, in the same method. Most of those were relaxed by a learned potential and then loosely by DFT, which in a few left the potential's cell as it was.", "The states at the Fermi level are averaged over about 0.1 eV.", "A label such as La1 counts that element's sites, in the structure's order.", "Our list of phases has no other structure of this formula, so none was compared."], "values": {"formation_energy_eV_per_atom": -1.695, "energy_above_hull_meV_per_atom": 96, "cohesive_energy_eV_per_atom": 4.67, "band_gap_eV": 0.0, "states_at_fermi_level_per_eV_per_atom": 0.22, "unenhanced_sommerfeld_coefficient_mJ_per_K2_per_mol_of_atoms": 0.52, "density_g_per_cm3": 5.77, "volume_Å3_per_atom": 24.54, "magnetic_order": "none", "dimensions_of_bonding": 3, "is_polar": true, "nearest_neighbours_Å": {"Ga–Se": 2.41, "Mg–Se": 2.64, "La–Se": 3.04}, "neighbours": {"La1 and La2": "8 Se at 3.04 to 3.50 Å", "Mg": "6 Se at 2.64 to 2.83 Å [MgSe₆ octahedron, angles 82 to 99°]", "Ga": "4 Se (1 at 2.41, 2 at 2.42 and 1 at 2.50 Å) [GaSe₄, with angles of 91, 107, 114 and 120°]", "Se1": "2 Ga at 2.42 Å (120° apart), 1 Mg at 2.83 Å and 2 La at 3.29 and 3.50 Å", "Se2": "2 Mg at 2.75 Å (99° apart) and 3 La (1 at 3.04 and 2 at 3.06 Å)", "Se3": "1 Ga at 2.50 Å, 2 Mg at 2.82 Å and 3 La (1 at 3.24 and 2 at 3.25 Å)", "Se4": "1 Mg at 2.64 Å and 4 La (2 at 3.06 and 2 at 3.10 Å)", "Se5": "1 Ga at 2.41 Å and 4 La (2 at 3.11 and 2 at 3.17 Å)"}, "shortest_distances_of_other_pairs_Å": {"Mg–Ga": 3.42, "La–Mg": 3.79, "La–Ga": 3.99}, "lowest_mixture_of_other_formulas": [{"formula": "La3MgGaSe7", "space_group": "P6_3", "share_of_atoms": 0.889, "formation_energy_eV_per_atom": -1.892, "structure_is_by_analogy": true}, {"formula": "MgSe", "space_group": "Fm-3m", "share_of_atoms": 0.074, "formation_energy_eV_per_atom": -1.473, "structure_is_from": "the Materials Project"}, {"formula": "Ga", "share_of_atoms": 0.037}], "energy_above_that_mixture_meV_per_atom": 96}, "structure": {"cell": {"a": 4.178, "b": 17.536, "c": 12.057}, "sites": [["La", "4a", 0, 0.1183, 0], ["La", "4a", 0, 0.1312, 0.3701], ["Mg", "4a", 0, 0.2057, 0.665], ["Ga", "4a", 0, 0.442, 0.2317], ["Se", "4a", 0, 0.0459, 0.6323], ["Se", "4a", 0, 0.291, 0.0172], ["Se", "4a", 0, 0.3128, 0.3198], ["Se", "4a", 0, 0.3557, 0.6817], ["Se", "4a", 0, 0.497, 0.9108]], "relaxed_in": "r²SCAN+rVV10", "before_relaxation": {"source": "a calculated one from the Alexandria database", "space_group": "Cmc2_1", "cell": {"a": 4.244, "b": 17.645, "c": 12.075}, "sites": [["La", "4a", 0, 0.117, 0], ["La", "4a", 0, 0.1313, 0.3742], ["Mg", "4a", 0, 0.2072, 0.6671], ["Ga", "4a", 0, 0.4419, 0.2262], ["Se", "4a", 0, 0.0479, 0.6244], ["Se", "4a", 0, 0.2893, 0.0175], ["Se", "4a", 0, 0.3124, 0.3228], ["Se", "4a", 0, 0.3573, 0.6832], ["Se", "4a", 0, 0.4974, 0.9097]]}}, "notes_on_the_results": {"notes": ["Through its 8 Se, La1 shares faces with 3 La, edges with 3 La, 3 Mg and 2 Ga, and corners with 4 La, 3 Mg and 2 Ga. Through its 8 Se, La2 shares faces with 3 La and 1 Mg, edges with 3 La and 2 Mg, and corners with 4 La, 2 Mg and 5 Ga. Through its 6 Se, Mg shares a face with 1 La, edges with 5 La, 2 Mg and 2 Ga, and corners with 5 La. Through its 4 Se, Ga shares edges with 2 La and 2 Mg, and corners with 7 La and 2 Ga (Ga–Se–Ga 120°).", "The formation energy is relative to double hcp La, hcp Mg, α-Ga and trigonal Se.", "No lower state came from starting with parallel spins.", "Its electrons could fill whole bands, but these overlap the next by at least 1.58 eV."], "on_the_method": {"known_error": "On compounds with a large volume per atom in our tests, it missed measured formation enthalpies by 0.06 eV per atom and volumes by 1.7% on average. Its competing phases and elements may have used any of our builds. Put on one zero, their energies agreed within 0.13 meV per atom in nine of ten, but about one magnetic run in fifty ended in another state."}}, "run_times": {"relaxation_and_ground_state": ["The learned potential PET-MAD, first guess at the structure, which DFT may not use (18 atoms): 14 s on 4 vCPUs (AMD EPYC).", "r²SCAN+rVV10 single point (18 atoms, 24 k-points, spin-polarised): 41 s on 4 vCPUs (Intel Xeon).", "r²SCAN+rVV10 single point, 4 runs (18 atoms): from 11 s (80 k-points, light settings) to 28 s (192 k-points) on 16 vCPUs (AMD EPYC), summing to 89 s.", "r²SCAN+rVV10 relaxation (18 atoms, 120 k-points, 8 steps): 46 s on 16 vCPUs (AMD EPYC).", "r²SCAN+rVV10 single point with band energies (18 atoms, 120 k-points, bands at 118 k-points): 48 s on 16 vCPUs (AMD EPYC).", "Together these used 52 vCPU-minutes."]}}